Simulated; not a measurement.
{"formula": "LaPd3Sn2", "space_group": "C2/m", "property": "Bader charges", "method": {"name": "r²SCAN, with Bader's analysis of the density", "program": "our DFT code", "known_error": "In our tests on over 100 crystals, our DFT code's and VASP's mean charges of an element differed by 0.01 e in the median, and by about 0.3 e at most, in perchlorates, where our DFT code's match a calculation with all the electrons."}, "notes": ["Sites are numbered by element in the order of the structure's list, and are given only where an element's atoms differ by 0.05 e or more.", "A Bader charge is not an oxidation state: in a salt it's usually smaller, and in an alloy it also counts how the atoms share the space.", "Our own script averages the atoms' charges, and gives any maximum of the density on a bond between two like atoms of a non-metal or metalloid to those atoms.", "Electrons between the atoms, as in an electride, count as an atom's unless the density has a maximum there.", "The values leave out spin–orbit coupling."], "caution": "The crystal's structure or ground state is in some doubt; see the notes after the results.", "structure": {"cell": {"a": 17.582, "b": 4.351, "c": 10.519, "beta": 108.14}, "sites": [["La", "2a", 0, 0, 0], ["La", "4i", 0.1565, 0, 0.6977], ["Pd", "2d", 0, 0.5, 0.5], ["Pd", "4i", 0.0446, 0, 0.3392], ["Pd", "4i", 0.2146, 0, 0.3881], ["Pd", "4i", 0.3221, 0, 0.0347], ["Pd", "4i", 0.3808, 0, 0.8105], ["Sn", "4i", 0.1985, 0, 0.1273], ["Sn", "4i", 0.3606, 0, 0.5505], ["Sn", "4i", 0.4652, 0, 0.2235]], "relaxed_in": "r²SCAN", "starting_structure": "a calculated one from the Alexandria database"}, "values": {"mean_charges_e": {"La": 1.58, "Pd": -0.65, "Sn": 0.19}, "charges_of_unlike_sites_e": {"Pd1": -0.62, "Pd2": -0.61, "Pd3": -0.64, "Pd4": -0.73, "Pd5": -0.64, "Sn1": 0.23, "Sn2": 0.36, "Sn3": -0.04}, "mean_basin_volumes_Å3": {"La": 22.8, "Pd": 20.9, "Sn": 21.0}}, "ground_state": {"method": "r²SCAN", "program": "our DFT code", "energy_above_hull_meV_per_atom": 35, "magnetic_order": "none"}, "notes_on_the_results": {"notes": ["The remaining notes are on the crystal's structure and ground state.", "The crystal lies 35 meV per atom above another structure of this formula, one built by analogy with a form of CePd₃In₂, in space group Pnma."]}, "run_times": {"this_property": ["Our DFT code, r²SCAN single point with Bader charges (18 atoms, 288 k-points): 54 s on 16 vCPUs (AMD EPYC)."]}}